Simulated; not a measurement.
{"formula": "CuGaTe0.75Se1.25", "space_group": "I-42d", "property": "random alloy", "of": {"alloy": "CuGa(Te1-xSex)2", "x": 0.625}, "method": {"name": "r²SCAN+rVV10 on a special quasirandom cell of 96 atoms, at 0 K and without the entropy of mixing; the gap is HSE06's without spin–orbit coupling, self-consistent on one k-point, plus what a dense mesh adds in the end members, and with degenerate band edges averaged", "program": "The DFT code, and icet 4.0 for the arrangement", "known_error": "In our tests on 14 alloys of tetrahedral semiconductors, the gap (with spin–orbit coupling, where that was calculated) was on average 0.2 eV narrower than the measured one (mostly at low temperature); outside the nitrides the bowing was on average 0.1 eV off, and usually too small; and six alloys' interaction parameters lay on average 0.03 eV from those fitted to phase diagrams, usually above."}, "notes": ["The distances are means over each shared site's 4 nearest atoms.", "The formation energy is relative to fcc Cu, α-Ga, trigonal Te and trigonal Se."], "structure": {"cell": {"a": 5.741, "c": 11.393}, "sites": [["Cu", "4a", 0, 0, 0], ["Ga", "4b", 0, 0, 0.5], [{"Te": 0.375, "Se": 0.625}, "8d", 0.2428, 0.25, 0.125]], "relaxed_in": "r²SCAN+rVV10", "starting_structure": "one between the relaxed CuGaTe2 and CuGaSe2, both begun in the structure of CuGaTe2, which is a calculated one from the Materials Project"}, "values": {"band_gap_eV": 1.23, "band_gap_with_spin_orbit_eV": 1.14, "gap_type": "direct", "valence_top_at": "Γ", "conduction_bottom_at": "Γ", "bowing_at_this_x_eV": 0.71, "end_members_gaps_in_this_structure_eV": {"CuGaTe2": 1.39, "CuGaSe2": 1.41}, "mixing_energy_meV_per_atom": 17.8, "interaction_parameter_eV_per_shared_site": 0.152, "formation_energy_eV_per_atom": -0.453, "density_g_per_cm3": 5.8, "volume_Å3_per_atom": 23.47, "volume_above_vegards_law_percent": 0.1, "mean_nearest_neighbour_distances_Å": {"Cu–Te": 2.54, "Cu–Se": 2.41, "Ga–Te": 2.6, "Ga–Se": 2.45}}, "ground_state": {"method": "r²SCAN+rVV10", "program": "dft", "energy_above_hull_meV_per_atom": 18}, "notes_on_the_results": {"notes": ["The gap with spin–orbit coupling is HSE06's, less the 0.09 eV that the coupling takes from r²SCAN+rVV10's gap in this cell.", "The structure is the supercell's average, in CuGaTe2's symmetry, and the atoms lie up to 0.26 Å from its sites. A learned potential took the relaxation's first steps, and DFT finished it."]}, "run_times": {"this_property": ["r²SCAN+rVV10 single point, 4 runs (8 atoms): from 6 s (75 k-points) to 12 s (75 k-points, spin-polarised) on 4 vCPUs (AMD EPYC), summing to 37 s.", "r²SCAN+rVV10 relaxation (8 atoms, 5×5×5 k-mesh, 5 steps): 11 s on 4 vCPUs (AMD EPYC).", "r²SCAN+rVV10 single point with band energies, 2 runs (8 atoms, 147 k-points): 7 s (bands at 3 k-points) and 17 s (bands at 70 k-points) on 4 vCPUs (AMD EPYC).", "r²SCAN+rVV10+SOC single point with band energies, 2 runs (8 atoms, 75 k-points): 14 s (bands at 8 k-points) and 35 s (with a search for the band edges over many further k-points) on 16 vCPUs (Intel Xeon).", "The learned potential PET-MAD, first guess at the structure, which DFT may not use (8 atoms): 8 s on 4 vCPUs (AMD EPYC).", "r²SCAN+rVV10 single point, 5 runs (8 atoms): from 12 s (75 k-points, spin-polarised) to 18 s (245 k-points) on 4 vCPUs, summing to 71 s.", "r²SCAN+rVV10 relaxation (8 atoms, 5×5×5 k-mesh, 5 steps): 17 s on 4 vCPUs (Intel Xeon).", "r²SCAN+rVV10 relaxation (96 atoms, 2×2×2 k-mesh, 4 steps): 87 s on 16 vCPUs (AMD EPYC).", "r²SCAN+rVV10 single point with band energies, 4 runs (8 atoms): from 6 s (147 k-points, bands at 3 k-points) to 23 s (147 k-points, bands at 90 k-points) on 4 vCPUs, summing to 45 s.", "r²SCAN+rVV10 single point with band energies (96 atoms, 1 k-point, bands at 1 k-point): 16 s on 16 vCPUs (AMD EPYC).", "The learned potential PET-MAD, relaxations of the shaken end members, with the choice of their supercell (96 atoms): 61 s on 4 vCPUs (AMD EPYC).", "HSE06 single point with band energies, 4 runs (8 atoms, bands at 3 k-points): from 15 s (5×5×5 k-mesh) to 22 s (12 k-points) on 16 vCPUs, summing to 76 s.", "icet and the learned potential PET-MAD, search for a special quasirandom structure, and its relaxation to start DFT from (96 atoms): 45 s on 4 vCPUs (AMD EPYC).", "r²SCAN+rVV10+SOC single point with band energies, 2 runs (8 atoms, 12 k-points, bands at 3 k-points): 19 to 23 s each on 4 vCPUs.", "r²SCAN+rVV10+SOC single point with band energies (96 atoms, 1 k-point, bands at 1 k-point): 71 s on 16 vCPUs (AMD EPYC).", "HSE06 single point with unfolded bands (96 atoms, 1 k-point, bands at 1 k-point): 23 min on 32 vCPUs (Intel Xeon).", "Together these used 14 vCPU-hours.", "Of these, the runs added for a random alloy's supercell (methods run: r²SCAN+rVV10, a learned potential, HSE06, r²SCAN+rVV10+SOC) used 14 vCPU-hours.", "A calculation may also rest on runs that weren't added for it.", "Its runs, timed or not, include those on its pure end members."]}}